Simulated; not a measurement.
{"material": "P4/nmm PaAs₂(001) on P6₄22 TaSi₂(10-10)", "family": "joints between two conductors", "design": {"substrate": "TaSi2", "film": "PaAs2", "fit": 1}, "method": "One abrupt interface between two stoichiometric slabs in vacuum, at 0 K, with the film strained to the substrate. Indices are on the axes of each space group's standard setting. Each crystal was relaxed beforehand in r²SCAN+rVV10 in VASP. The learned potential PET-MAD ranked its faces and endings, and with D3 chose the arrangement, and but for magnetic metals and some other magnets set the film's thinning and inner displacements and each slab's far face, which DFT holds as they are. r²SCAN+rVV10 in our DFT code (PAW, 480 eV, dipole correction) relaxed up to 6 Å on each side of the interface, and the same atoms of each slab alone, for up to three pairs of endings. The values are those of the pair with the highest work of separation less the cost of its two cuts, which is the potential's less what the bare slabs gain in DFT.", "check_against_measurements": {"summary": "The works were compared with published values for 30 pairs. The 6 pairs of solid elements, whose values rest on estimated surface energies, were 0.27 J/m² off (root mean square), but the 24 of a metal on a carbide, nitride or boride, mostly measured as liquid drops and then raised by 28% (the median by which the solid metals' calculated surface energies exceed their liquids' measured surface tensions), were 1.3 J/m² too high on average, and their differences hardly beat predicting none (1.15 against 1.26 J/m²). The work functions of 41 faces, nearly all of elements, were 0.31 eV off, and 0.11 eV too low on average. Works between other compounds, and the distance, are unchecked. About a fifth of the library was added after this comparison: most of its magnets, ordered alloys and semimetals, every crystal of over 24 atoms, and those with Pr, Nd or a noble gas.", "properties": {"work of separation": {"bar": "missed, with an error in a change of 1.18 J/m², against a bar of 0.45 and 1.44 for predicting no change", "least_change_taken_as_resolved": "1.45 J/m²"}, "contact potential": {"bar": "missed, with an error in a change of 0.41 eV, against a bar of 0.30 and 0.82 for predicting no change", "least_change_taken_as_resolved": "0.45 eV"}}}, "warnings": ["Nothing tests how far the two crystals would react in time, or whether this interface could be grown. Other faces, endings or oxygen contents can give very different values."], "substrate": {"formula": "TaSi2", "space_group": "P6_422", "lattice_lengths_A": [4.767, 4.767, 6.553], "face": "(10-10)", "cells_in_the_ending": 1, "outer_planes_before_relaxing": "Ta, Si₂ at 0.7 Å, Si at 1.3 Å, Ta₂ at 2.1 Å", "on_the_relaxed_bare_face": "each element's outermost atom lies at a depth of 0.0 Å for Ta and 0.3 Å for Si", "bare_work_function_eV": 3.82}, "film": {"formula": "PaAs2", "space_group": "P4/nmm", "lattice_lengths_A": [3.998, 3.998, 8.139], "face": "(001)", "cells_in_the_ending": 1, "outer_planes_before_relaxing": "As, Pa at 0.7 Å, As₂ at 2.9 Å", "on_the_relaxed_bare_face": "each element's outermost atom lies at a depth of 0.0 Å for As and 0.8 Å for Pa", "note": "The lattice lengths are the unstrained crystal's, and the bare levels the strained film's.", "bare_work_function_eV": 4.6}, "fit": "6 cells of PaAs₂(001) on 3 of TaSi₂(10-10), with [100] along [1-21-3], in 93.7 Å² and 153 atoms; the film is strained by +1.7% and −3.9% in the plane and +1.3% along its normal", "values": {"work_of_separation_J_per_m2": 1.97, "shortest_distance_across_A": 2.47, "contact_potential_eV": 0.78}, "standard_errors": {}, "definitions": {"work_of_separation_J_per_m2": "The energy to part the interface into two relaxed slabs, with the film still strained.", "shortest_distance_across_A": "The shortest distance between an atom of the substrate and one of the film.", "contact_potential_eV": "The film's work function less the substrate's, on the bare faces that join."}, "search": ["the learned potential PET-MAD, with D3's dispersion, relaxed 32 placings of 2 pairs of endings, and has a work of separation of 2.18 J/m² for this one", "TaSi₂ ends, before relaxing and in one cell of its face, in Ta, Si₂ at 0.7 Å, Si at 1.3 Å, Ta₂ at 2.1 Å", "PaAs₂ ends, before relaxing and in one cell of its face, in As, Pa at 0.7 Å, As₂ at 2.9 Å"], "other_endings": ["in the same DFT with TaSi₂ ending in Si₂, Si at 0.7 Å, Ta₂ at 1.4 Å, Si at 2.2 Å, which ranks 0.48 J/m² behind: contact potential +0.10 eV and work of separation 1.49 J/m², with a bare work function of 4.50 eV for TaSi₂ and As–Si nearest across (its joined cell's furthest atom, of Si, moved 0.40 Å; less sure, for an unsettled relaxation)"], "bonding": "shortest distance across 2.47 Å (As–Ta, the film's atom first); contacts within 1.17 times their covalent radii and 0.7 Å of both atoms' shortest: As–Ta 5.3 per nm² at 2.47–2.94 Å, Pa–Si 4.3 per nm² at 3.12–3.28 Å", "structure": {"cell_A": [[4.767, 6.553, 0.0], [-9.534, 6.553, 0.0], [0.0, 0.0, 40.32]], "symbols": "Si Si Si Ta Ta Si Si Si Ta Si Si Si Ta Ta Si Si Si Ta Si Si Si Ta Ta Si Si Si Ta Si Si Si Ta Ta Si Si Si Ta Si Si Si Ta Ta Si Si Si Ta Si Si Si Ta Ta Si Si Si Ta Si Si Si Ta Ta Si Si Si Ta Si Si Si Ta Ta Si Si Si Ta Si Si Si Ta Ta Si Si Si Ta As Pa As As Pa As As Pa As As Pa As As Pa As As Pa As As Pa As As Pa As As Pa As As Pa As As Pa As As Pa As As Pa As As Pa As As Pa As As Pa As As Pa As As Pa As As Pa As As Pa As As Pa As As Pa As As Pa As As Pa As", "substrate_atoms": 81, "positions_from_the_learned_potential_A": [[-1.36, 6.34, 6.52], [-3.39, 8.96, 6.52], [-4.77, 4.37, 6.95], [-3.64, 6.56, 7.67], [-1.13, 8.73, 7.68], [-2.38, 10.92, 8.3], [-3.49, 8.72, 9.1], [-1.27, 6.57, 9.11], [-4.77, 10.92, 9.72], [-3.53, 6.53, 10.38], [-1.24, 8.76, 10.38], [-2.39, 10.92, 10.99], [-1.19, 6.55, 11.76], [-3.58, 8.74, 11.76], [-4.77, 10.92, 12.5], [-1.13, 8.74, 13.15], [-3.64, 6.55, 13.15], [-2.39, 10.94, 13.78], [-1.15, 6.54, 14.45], [-3.61, 8.75, 14.45], [-4.76, 4.37, 15.0], [-3.57, 6.55, 15.81], [-1.19, 8.74, 15.81], [-2.33, 10.92, 16.68], [-3.54, 8.8, 17.23], [-1.22, 6.5, 17.22], [-4.7, 11.07, 17.76], [-6.13, 6.34, 6.52], [1.37, 2.4, 6.52], [-4.77, 10.92, 6.95], [-8.4, 6.56, 7.67], [-5.9, 8.73, 7.68], [2.38, 4.37, 8.3], [1.27, 2.17, 9.1], [-6.04, 6.57, 9.11], [-0.0, 4.37, 9.72], [-8.3, 6.53, 10.38], [-6.01, 8.76, 10.38], [2.38, 4.37, 10.99], [-5.96, 6.55, 11.76], [1.19, 2.18, 11.76], [0.0, 4.37, 12.5], [-5.9, 8.73, 13.17], [-8.41, 6.56, 13.17], [2.38, 4.37, 13.79], [-5.92, 6.56, 14.45], [1.16, 2.17, 14.48], [-4.76, 10.93, 15.07], [-8.36, 6.54, 15.92], [-5.93, 8.74, 15.85], [2.38, 4.37, 16.64], [1.33, 2.19, 17.29], [-5.88, 6.57, 17.2], [-0.07, 4.22, 17.76], [3.4, 6.34, 6.52], [-3.39, 2.4, 6.52], [-0.0, 4.37, 6.95], [1.13, 6.56, 7.67], [-1.13, 2.18, 7.68], [-2.38, 4.37, 8.3], [1.27, 8.72, 9.1], [3.5, 6.57, 9.11], [-4.77, 4.37, 9.72], [1.24, 6.53, 10.38], [-1.24, 2.2, 10.38], [-2.39, 4.37, 10.99], [3.58, 6.55, 11.76], [1.19, 8.74, 11.76], [-4.77, 4.37, 12.48], [-1.12, 2.18, 13.17], [1.13, 6.56, 13.17], [-2.38, 4.35, 13.77], [3.61, 6.56, 14.48], [1.16, 8.73, 14.46], [-0.01, 4.36, 15.07], [1.16, 6.55, 15.84], [-1.17, 2.2, 15.92], [-2.44, 4.37, 16.7], [1.11, 8.72, 17.21], [3.44, 6.55, 17.27], [-4.77, 4.37, 17.63], [-2.79, 10.38, 33.8], [-2.39, 7.65, 33.03], [-3.98, 8.73, 30.75], [-1.2, 9.27, 30.77], [-2.78, 10.37, 28.47], [-2.38, 7.65, 27.76], [-2.78, 10.38, 25.52], [-2.39, 7.65, 24.81], [-3.97, 8.67, 22.49], [-1.2, 9.2, 22.53], [-2.82, 10.34, 20.22], [-2.37, 7.66, 19.42], [0.39, 8.19, 33.8], [0.79, 5.46, 33.03], [-0.8, 6.55, 30.75], [1.98, 7.08, 30.77], [0.4, 8.19, 28.47], [0.79, 5.46, 27.76], [0.39, 8.2, 25.52], [0.79, 5.46, 24.81], [-0.82, 6.58, 22.5], [1.95, 7.13, 22.55], [0.45, 8.2, 20.16], [0.93, 5.46, 19.76], [3.57, 6.01, 33.8], [-5.57, 9.83, 33.03], [2.38, 4.36, 30.75], [-4.38, 11.45, 30.77], [3.57, 6.01, 28.47], [-5.56, 9.83, 27.76], [3.57, 6.01, 25.52], [-5.57, 9.83, 24.81], [2.38, 4.36, 22.57], [-4.34, 11.46, 22.55], [3.62, 6.07, 20.35], [-5.71, 9.86, 19.75], [-5.17, 7.1, 33.8], [-4.77, 4.37, 33.03], [-6.36, 5.45, 30.75], [-3.58, 5.99, 30.77], [-5.17, 7.1, 28.47], [-4.77, 4.37, 27.76], [-5.17, 7.1, 25.52], [-4.77, 4.37, 24.81], [-6.44, 5.5, 22.49], [-3.59, 6.06, 22.52], [-5.2, 7.12, 20.13], [-4.78, 4.38, 20.1], [-1.99, 4.92, 33.8], [-1.59, 2.19, 33.03], [-3.19, 3.27, 30.75], [-0.4, 3.81, 30.77], [-1.99, 4.91, 28.47], [-1.59, 2.19, 27.76], [-1.99, 4.92, 25.52], [-1.59, 2.19, 24.81], [-3.11, 3.22, 22.49], [-0.46, 3.81, 22.54], [-1.95, 4.96, 20.21], [-1.44, 2.15, 18.93], [1.19, 2.73, 33.8], [-7.95, 6.55, 33.03], [-0.01, 1.08, 30.75], [-6.76, 8.18, 30.77], [1.19, 2.73, 28.47], [-7.95, 6.55, 27.76], [1.19, 2.73, 25.52], [-7.95, 6.56, 24.81], [-0.01, 1.08, 22.54], [-6.73, 8.13, 22.54], [1.15, 2.68, 20.36], [-8.09, 6.61, 18.92]], "relaxed_positions_A": [[-1.36, 6.34, 6.52], [-3.39, 8.96, 6.52], [-4.77, 4.37, 6.95], [-3.64, 6.56, 7.67], [-1.13, 8.73, 7.68], [-2.38, 10.92, 8.3], [-3.49, 8.72, 9.1], [-1.27, 6.57, 9.11], [-4.77, 10.92, 9.72], [-3.53, 6.53, 10.38], [-1.24, 8.76, 10.38], [-2.39, 10.92, 10.99], [-1.19, 6.55, 11.76], [-3.58, 8.74, 11.76], [-4.77, 10.92, 12.52], [-1.13, 8.73, 13.19], [-3.63, 6.56, 13.19], [-2.38, 10.93, 13.81], [-1.13, 6.52, 14.5], [-3.64, 8.77, 14.5], [-4.77, 4.37, 15.05], [-3.53, 6.56, 15.85], [-1.24, 8.72, 15.85], [-2.32, 10.96, 16.67], [-3.6, 8.82, 17.32], [-1.17, 6.47, 17.32], [-4.65, 11.1, 17.81], [-6.13, 6.34, 6.52], [1.37, 2.4, 6.52], [-4.77, 10.92, 6.95], [-8.4, 6.56, 7.67], [-5.9, 8.73, 7.68], [2.38, 4.37, 8.3], [1.27, 2.17, 9.1], [-6.04, 6.57, 9.11], [-0.0, 4.37, 9.72], [-8.3, 6.53, 10.38], [-6.01, 8.76, 10.38], [2.38, 4.37, 10.99], [-5.96, 6.55, 11.76], [1.19, 2.18, 11.76], [0.0, 4.37, 12.52], [-5.9, 8.72, 13.2], [-8.41, 6.57, 13.2], [2.38, 4.37, 13.84], [-5.9, 6.55, 14.51], [1.14, 2.2, 14.5], [-4.77, 10.92, 15.11], [-8.37, 6.56, 15.88], [-5.96, 8.74, 15.9], [2.38, 4.37, 16.75], [1.21, 2.15, 17.35], [-5.74, 6.65, 17.4], [-0.12, 4.19, 17.81], [3.4, 6.34, 6.52], [-3.39, 2.4, 6.52], [-0.0, 4.37, 6.95], [1.13, 6.56, 7.67], [-1.13, 2.18, 7.68], [-2.38, 4.37, 8.3], [1.27, 8.72, 9.1], [3.5, 6.57, 9.11], [-4.77, 4.37, 9.72], [1.24, 6.53, 10.38], [-1.24, 2.2, 10.38], [-2.39, 4.37, 10.99], [3.58, 6.55, 11.76], [1.19, 8.74, 11.76], [-4.77, 4.37, 12.5], [-1.13, 2.17, 13.2], [1.13, 6.57, 13.2], [-2.39, 4.36, 13.81], [3.63, 6.53, 14.5], [1.13, 8.74, 14.51], [0.0, 4.37, 15.11], [1.19, 6.54, 15.9], [-1.16, 2.17, 15.88], [-2.45, 4.33, 16.67], [0.97, 8.63, 17.4], [3.56, 6.59, 17.35], [-4.77, 4.37, 17.71], [-2.79, 10.37, 34.08], [-2.39, 7.64, 33.3], [-3.98, 8.72, 31.03], [-1.2, 9.26, 31.04], [-2.78, 10.37, 28.75], [-2.38, 7.64, 28.04], [-2.78, 10.37, 25.8], [-2.39, 7.64, 25.09], [-3.98, 8.7, 22.78], [-1.18, 9.25, 22.8], [-2.85, 10.34, 20.53], [-2.38, 7.65, 19.66], [0.39, 8.19, 34.08], [0.79, 5.46, 33.3], [-0.8, 6.54, 31.03], [1.98, 7.08, 31.04], [0.4, 8.19, 28.75], [0.79, 5.46, 28.04], [0.39, 8.19, 25.8], [0.79, 5.46, 25.09], [-0.79, 6.59, 22.78], [1.95, 7.12, 22.83], [0.45, 8.19, 20.44], [0.87, 5.43, 19.88], [3.57, 6.0, 34.08], [-5.57, 9.83, 33.3], [2.38, 4.36, 31.03], [-4.38, 11.45, 31.04], [3.57, 6.0, 28.75], [-5.56, 9.82, 28.04], [3.57, 6.01, 25.8], [-5.57, 9.83, 25.09], [2.38, 4.37, 22.81], [-4.36, 11.47, 22.83], [3.58, 6.05, 20.58], [-5.64, 9.86, 19.88], [-5.17, 7.1, 34.08], [-4.77, 4.37, 33.3], [-6.36, 5.45, 31.03], [-3.58, 5.99, 31.04], [-5.17, 7.09, 28.75], [-4.77, 4.36, 28.04], [-5.17, 7.1, 25.8], [-4.77, 4.37, 25.09], [-6.39, 5.47, 22.77], [-3.59, 6.04, 22.8], [-5.22, 7.1, 20.44], [-4.77, 4.37, 20.17], [-1.99, 4.91, 34.08], [-1.59, 2.18, 33.3], [-3.19, 3.26, 31.03], [-0.4, 3.8, 31.04], [-1.99, 4.91, 28.75], [-1.59, 2.18, 28.04], [-1.99, 4.91, 25.8], [-1.59, 2.18, 25.09], [-3.15, 3.27, 22.77], [-0.42, 3.81, 22.83], [-1.92, 4.96, 20.52], [-1.5, 2.25, 19.54], [1.19, 2.73, 34.08], [-7.95, 6.55, 33.3], [-0.01, 1.08, 31.03], [-6.76, 8.17, 31.04], [1.19, 2.73, 28.75], [-7.95, 6.55, 28.04], [1.19, 2.73, 25.8], [-7.95, 6.55, 25.09], [-0.0, 1.09, 22.8], [-6.73, 8.16, 22.82], [1.18, 2.69, 20.58], [-8.03, 6.49, 19.53]], "largest_force_eV_per_A": 0.046}, "run_times": ["structure search with the learned potential PET-MAD and D3 (153 atoms): 251 s on 16 vCPUs (AMD EPYC).", "r²SCAN+rVV10 relaxation of a slab in our DFT code, 6 runs (72 to 153 atoms): 365 to 4,663 s each on 16 vCPUs (AMD EPYC).", "r²SCAN+rVV10 single point of a slab in our DFT code, 3 runs (72 to 153 atoms): 766 to 5,983 s each on 16 vCPUs (AMD EPYC).", "r²SCAN+rVV10 relaxation of a slab in our DFT code, 2 runs (81 atoms): 77 to 84 s each on 16 vCPUs (AMD EPYC).", "r²SCAN+rVV10 single point of a slab in our DFT code, 2 runs (81 atoms): 210 to 294 s each on 16 vCPUs (Intel Xeon)."]}